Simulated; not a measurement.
{"material": "amorphous SiO₂/largely crystalline HfO₂ with an oxide layer of 50% B and 50% V", "family": "dipole layers between amorphous silica and largely crystalline hafnia", "design": {"dopant": "B", "codopant": "V", "share": 50}, "added_cations_1e14_per_cm2": {"B": 3.63, "V": 3.63}, "method": "Learned potentials made this structure. NEP89 quenched the two films, and PET-MAD relaxed them, and then, with every mass set to 25 u, melted the middle of the stack at 5000 K, held it at 3200 K for 4.5 ps, cooled it to 1400 K in 9 ps and then to 100 K, and relaxed it. r²SCAN at 500 eV (PAW, Γ point, dipole correction) then relaxed it for up to 12 steps, towards 0.12 eV/Å. Atoms tagged 0 stayed where the potentials put them, and those tagged 2 moved as one body. The undoped stacks' and crystalline oxides' values were calculated beforehand in the DFT code, with the same PAW files. A threshold shift is the vacuum step of a blank, which is the same stack with a layer of HfO₂, less this stack's.", "check_against_measurements": "This method missed its check: for six elements, differences between mean shifts were 0.32 V off, where 0.25 was allowed and predicting no change gives 0.44. That supports a large change's direction, and not its size. The other quantities are unchecked. No measured shift was compared for B. No measured shift was compared for V.", "limits": "There is no silicon channel, gate metal or fixed charge, and the layer was put at the interface by hand. The potentials have no explicit long-range electrostatics. PET-MAD's energies favour large dipoles more than r²SCAN's do, so it probably exaggerates differences between layers. The slab's free faces can set its gap. The melt's height is fixed by an assumed volume for each oxide, which the added thickness mostly repeats.", "note": "This is one small glass. Its step scatters from glass to glass by 0.6 to 1.2 V, depending on the layer, so only the mean of many is a prediction. A state's shares are as the DFT code divides it among the atoms, and another division would give other shares.", "zero_of_the_shifts": "The blank only adds HfO₂ to HfO₂, which should shift nothing, yet its vacuum step lies 0.26 ± 0.05 V from that of the stack with no layer, for an unknown cause. So the zero of these shifts is unsure by about that much, and those from the blank were mostly more negative than the measured ones. This layer's mean shift is negative from the blank and positive from the stack with no layer, so the calculation doesn't show which way it moves a threshold.", "threshold_shift_of_all_cells_V": {"mean": -0.164, "standard_error": 0.074, "cells": 119, "mean_from_the_stack_with_no_layer": 0.111}, "r2SCAN": {"vacuum_step_hafnia_less_silica_eV": -1.019, "slab_gap_eV": 2.497, "highest_filled_state_shares": {"O": 0.95, "Si": 0.0, "Hf": 0.05, "B": 0.0, "V": 0.0}, "lowest_empty_state_shares": {"O": 0.28, "Si": 0.0, "Hf": 0.05, "B": 0.0, "V": 0.67}, "threshold_shift_V": -0.671, "largest_force_left_eV_per_angstrom": 0.096, "dopants": {"B": {"effective_coordination_number": 2.95, "oxygen_bond_angstrom": 1.37, "share_of_its_oxygens_on_Si": 0.09, "share_of_its_oxygens_on_Hf": 0.64}, "V": {"effective_coordination_number": 3.79, "oxygen_bond_angstrom": 1.698, "share_of_its_oxygens_on_Si": 0.25, "share_of_its_oxygens_on_Hf": 0.56}}, "Si_O_Si_bridges": 45, "oxygens_on_one_Si": 6, "O_O_bonds": 0}, "structure_from_the_learned_potentials": {"cell_angstrom": [10.5, 10.5, 29.0], "elements": "O O O O O O O O O Si O O Si Si O Si Si Si O O O O O O O Si O O O O O Si O O O O O O O O O O Si Si Si O Si O O O Si O O O Si Si O O Si Si Si O Si O Si Si O O Si O Si Si O Hf O O O O O O O Hf Hf O O O Hf Hf O Hf O O O Hf Hf O Hf O O O Hf O O O O O O Hf O O O O Hf O O Hf O Hf Hf O O O O Hf O Hf O O O O O Hf O Hf Hf O Hf Hf O Hf O Hf O O B V O O O O O O V B O O O O O O O V O O B V O B", "tags": "100100010010101110101101110110001101111000110010000000101110111110110000222121121221112121122211111112121211212221111122122112111222221221222122111111111111111111111111", "positions_angstrom": [[2.645, 2.041, 10.434], [7.977, 2.748, 6.769], [0.426, 9.484, 7.351], [3.373, 9.428, 12.411], [2.584, 2.646, 5.641], [4.185, 0.449, 6.103], [9.515, 9.741, 5.165], [1.666, 5.514, 9.866], [2.039, 4.202, 7.668], [7.746, 1.691, 7.964], [0.764, 9.773, 11.966], [6.371, 1.012, 7.508], [2.808, 0.898, 9.29], [0.568, 9.525, 5.725], [5.507, 4.948, 13.426], [5.266, 4.988, 9.566], [1.377, 6.299, 11.263], [9.56, 9.828, 8.139], [6.746, 10.497, 10.107], [1.297, 8.131, 5.228], [8.482, 6.157, 10.019], [4.402, 0.706, 9.262], [8.597, 4.931, 5.528], [8.688, 9.751, 12.166], [7.404, 2.295, 9.453], [3.949, 2.622, 11.237], [0.085, 3.268, 6.14], [9.175, 4.011, 11.449], [5.669, 5.926, 10.826], [8.351, 9.051, 7.384], [9.152, 0.88, 7.969], [5.559, 10.349, 6.761], [3.362, 3.046, 12.68], [10.326, 6.358, 11.731], [2.138, 6.81, 7.403], [2.239, 10.017, 9.895], [9.749, 9.606, 9.744], [7.652, 1.919, 12.003], [4.559, 3.746, 10.281], [9.245, 4.48, 8.111], [2.243, 1.184, 7.794], [7.773, 6.522, 7.479], [8.92, 5.61, 11.474], [4.917, 8.913, 12.217], [9.147, 3.828, 6.603], [1.614, 5.299, 5.345], [9.174, 2.516, 12.103], [8.038, 7.598, 5.142], [1.598, 0.23, 5.392], [6.657, 4.666, 8.738], [1.607, 3.85, 6.149], [4.051, 5.562, 8.661], [10.165, 6.702, 6.508], [6.602, 9.758, 5.621], [6.736, 1.52, 10.737], [1.216, 6.734, 6.068], [1.576, 5.704, 20.256], [7.246, 3.396, 15.049], [5.353, 9.91, 9.486], [2.69, 1.112, 6.224], [6.066, 6.096, 12.379], [2.03, 7.72, 10.957], [9.916, 10.278, 11.23], [4.963, 8.796, 10.583], [2.146, 9.267, 11.332], [8.066, 5.465, 8.659], [5.262, 1.692, 11.418], [9.991, 1.41, 11.202], [8.619, 6.443, 6.106], [5.19, 9.317, 7.992], [2.451, 5.576, 8.416], [8.099, 9.102, 5.772], [5.573, 3.904, 22.041], [4.104, 7.405, 23.428], [2.808, 2.158, 23.803], [4.051, 5.861, 19.494], [5.25, 9.155, 23.854], [1.564, 4.104, 18.073], [10.391, 9.682, 14.519], [8.103, 3.906, 21.851], [8.166, 1.466, 17.147], [6.69, 5.655, 22.332], [1.439, 2.158, 22.328], [0.569, 5.879, 15.264], [10.3, 9.276, 17.129], [6.61, 6.641, 17.99], [1.441, 9.157, 22.326], [2.619, 7.346, 19.651], [0.002, 2.155, 23.855], [0.047, 5.736, 17.328], [9.002, 6.965, 17.15], [2.809, 9.16, 23.801], [2.807, 5.661, 23.802], [4.104, 0.405, 23.431], [0.57, 2.335, 18.001], [6.893, 8.951, 20.135], [4.211, 2.433, 16.917], [7.716, 8.583, 14.561], [7.048, 5.994, 15.355], [0.255, 1.371, 16.13], [5.744, 5.004, 18.678], [2.854, 7.407, 21.844], [1.802, 6.991, 17.768], [5.248, 5.654, 23.854], [1.915, 2.189, 20.11], [8.058, 5.658, 23.807], [0.547, 0.228, 18.795], [3.305, 8.184, 16.633], [0.323, 3.907, 22.042], [7.483, 9.079, 17.926], [0.324, 7.407, 22.041], [0.002, 9.156, 23.854], [9.354, 7.406, 23.434], [1.708, 9.051, 20.298], [3.094, 6.65, 15.182], [7.133, 7.821, 16.373], [6.858, 0.605, 18.997], [2.451, 0.232, 19.517], [4.102, 3.904, 23.432], [8.104, 0.406, 21.849], [3.448, 9.028, 18.528], [8.06, 2.158, 23.808], [8.105, 7.405, 21.849], [8.968, 2.373, 15.51], [9.53, 5.687, 19.218], [6.691, 2.157, 22.334], [9.7, 8.737, 19.358], [7.008, 5.674, 20.239], [5.192, 8.244, 16.213], [2.853, 0.407, 21.845], [5.576, 0.407, 22.041], [9.356, 0.405, 23.432], [0.325, 0.406, 22.037], [1.439, 5.658, 22.328], [8.17, 7.359, 19.294], [5.25, 2.155, 23.858], [6.692, 9.156, 22.331], [8.605, 4.048, 19.846], [5.578, 7.405, 22.04], [9.354, 3.906, 23.435], [8.059, 9.159, 23.806], [2.729, 4.089, 19.721], [2.851, 3.907, 21.847], [0.001, 5.657, 23.856], [3.309, 3.073, 14.039], [1.995, 5.65, 14.409], [4.34, 3.386, 18.767], [7.707, 6.049, 12.473], [5.968, 9.945, 12.907], [4.008, 2.331, 14.907], [9.824, 2.618, 19.459], [2.307, 9.614, 15.764], [6.16, 4.652, 15.078], [6.986, 1.215, 17.728], [5.338, 7.473, 12.833], [2.668, 1.408, 17.748], [5.167, 4.412, 16.546], [7.087, 3.529, 18.78], [5.788, 1.396, 17.072], [2.092, 5.784, 12.649], [2.427, 3.983, 14.66], [0.625, 10.129, 15.836], [9.653, 2.629, 13.627], [7.931, 0.725, 14.526], [10.306, 9.552, 18.498], [7.628, 9.93, 13.561], [9.865, 3.768, 16.813], [7.036, 9.764, 19.049]]}, "structure_after_r2SCAN": {"cell_angstrom": [10.5, 10.5, 29.0], "elements": "O O O O O O O O O Si O O Si Si O Si Si Si O O O O O O O Si O O O O O Si O O O O O O O O O O Si Si Si O Si O O O Si O O O Si Si O O Si Si Si O Si O Si Si O O Si O Si Si O Hf O O O O O O O Hf Hf O O O Hf Hf O Hf O O O Hf Hf O Hf O O O Hf O O O O O O Hf O O O O Hf O O Hf O Hf Hf O O O O Hf O Hf O O O O O Hf O Hf Hf O Hf Hf O Hf O Hf O O B V O O O O O O V B O O O O O O O V O O B V O B", "tags": "100100010010101110101101110110001101111000110010000000101110111110110000222121121221112121122211111112121211212221111122122112111222221221222122111111111111111111111111", "positions_angstrom": [[2.655, 1.984, 10.415], [7.977, 2.748, 6.769], [0.426, 9.484, 7.351], [3.411, 9.442, 12.401], [2.584, 2.646, 5.641], [4.185, 0.449, 6.103], [9.515, 9.741, 5.165], [1.638, 5.541, 9.839], [2.039, 4.202, 7.668], [7.746, 1.691, 7.964], [0.826, 9.872, 11.912], [6.371, 1.012, 7.508], [2.829, 0.851, 9.269], [0.568, 9.525, 5.725], [5.552, 4.847, 13.328], [5.261, 4.967, 9.55], [1.376, 6.264, 11.265], [9.56, 9.828, 8.139], [6.784, 10.483, 10.079], [1.297, 8.131, 5.228], [8.507, 6.166, 10.006], [4.429, 0.702, 9.248], [8.597, 4.931, 5.528], [8.735, 9.729, 12.082], [7.405, 2.299, 9.448], [3.977, 2.566, 11.187], [0.085, 3.268, 6.14], [9.16, 4.012, 11.425], [5.652, 5.91, 10.802], [8.351, 9.051, 7.384], [9.152, 0.88, 7.969], [5.559, 10.349, 6.761], [3.396, 2.977, 12.626], [10.334, 6.342, 11.753], [2.138, 6.81, 7.403], [2.313, 9.938, 9.852], [9.793, 9.569, 9.718], [7.684, 1.899, 11.991], [4.572, 3.695, 10.227], [9.245, 4.48, 8.111], [2.243, 1.184, 7.794], [7.773, 6.522, 7.479], [8.925, 5.613, 11.463], [4.938, 8.884, 12.208], [9.147, 3.828, 6.603], [1.614, 5.299, 5.345], [9.205, 2.502, 12.035], [8.038, 7.598, 5.142], [1.598, 0.23, 5.392], [6.657, 4.666, 8.738], [1.607, 3.85, 6.149], [4.051, 5.562, 8.661], [10.165, 6.702, 6.508], [6.602, 9.758, 5.621], [6.767, 1.5, 10.726], [1.216, 6.734, 6.068], [1.786, 5.431, 20.035], [7.389, 3.245, 14.906], [5.379, 9.902, 9.482], [2.69, 1.112, 6.224], [6.063, 6.066, 12.346], [2.033, 7.699, 11.07], [9.96, 10.294, 11.169], [4.998, 8.785, 10.577], [2.184, 9.264, 11.326], [8.066, 5.465, 8.659], [5.296, 1.655, 11.403], [9.978, 1.42, 11.073], [8.619, 6.443, 6.106], [5.19, 9.317, 7.992], [2.451, 5.576, 8.416], [8.099, 9.102, 5.772], [5.784, 3.618, 21.824], [4.315, 7.119, 23.211], [3.019, 1.872, 23.586], [4.249, 5.594, 19.297], [5.461, 8.868, 23.637], [1.806, 3.834, 17.867], [10.493, 9.516, 14.324], [8.314, 3.62, 21.634], [8.392, 1.264, 17.022], [6.901, 5.368, 22.115], [1.65, 1.871, 22.112], [0.682, 5.702, 15.13], [10.353, 9.093, 16.904], [6.749, 6.464, 17.822], [1.652, 8.87, 22.109], [2.824, 7.078, 19.457], [0.212, 1.868, 23.638], [0.216, 5.53, 17.205], [9.158, 6.739, 17.027], [3.02, 8.873, 23.584], [3.018, 5.374, 23.585], [4.314, 0.118, 23.214], [0.787, 2.085, 17.85], [7.079, 8.702, 19.938], [4.436, 2.181, 16.774], [7.842, 8.45, 14.411], [7.165, 5.822, 15.218], [0.424, 1.191, 15.944], [5.947, 4.779, 18.479], [3.064, 7.12, 21.627], [1.982, 6.769, 17.577], [5.459, 5.368, 23.637], [2.108, 1.917, 19.881], [8.269, 5.371, 23.591], [0.77, -0.037, 18.555], [3.448, 7.997, 16.44], [0.534, 3.621, 21.825], [7.648, 8.908, 17.735], [0.535, 7.121, 21.824], [0.213, 8.87, 23.637], [9.565, 7.12, 23.217], [1.895, 8.774, 20.081], [3.227, 6.473, 15.007], [7.264, 7.655, 16.217], [7.086, 0.405, 18.876], [2.657, -0.055, 19.316], [4.313, 3.618, 23.215], [8.315, 0.12, 21.632], [3.652, 8.776, 18.339], [8.271, 1.872, 23.592], [8.316, 7.119, 21.633], [9.125, 2.249, 15.409], [9.746, 5.464, 19.084], [6.902, 1.87, 22.117], [9.872, 8.524, 19.159], [7.215, 5.403, 20.025], [5.338, 8.081, 16.024], [3.064, 0.12, 21.628], [5.786, 0.12, 21.825], [9.567, 0.118, 23.215], [0.536, 0.12, 21.821], [1.65, 5.372, 22.111], [8.358, 7.119, 19.097], [5.461, 1.869, 23.641], [6.902, 8.87, 22.114], [8.803, 3.804, 19.63], [5.788, 7.119, 21.824], [9.564, 3.619, 23.218], [8.27, 8.872, 23.59], [2.951, 3.825, 19.52], [3.062, 3.62, 21.63], [0.212, 5.37, 23.639], [3.441, 2.936, 13.976], [2.108, 5.441, 14.307], [4.587, 3.119, 18.608], [7.701, 6.06, 12.437], [6.013, 9.893, 12.897], [4.222, 2.184, 14.759], [10.033, 2.375, 19.288], [2.407, 9.402, 15.593], [6.278, 4.482, 14.936], [7.211, 1.004, 17.599], [5.311, 7.426, 12.818], [2.912, 1.133, 17.558], [5.305, 4.232, 16.395], [7.32, 3.325, 18.5], [6.017, 1.15, 16.92], [2.125, 5.578, 12.552], [2.565, 3.803, 14.664], [0.73, 9.941, 15.646], [9.776, 2.554, 13.527], [8.061, 0.603, 14.455], [10.457, 9.332, 18.277], [7.695, 9.838, 13.484], [10.026, 3.596, 16.702], [7.236, 9.558, 18.885]]}, "run_times": ["melt and quench of 2 cells with the learned potential PET-MAD, 64 runs (168 atoms): 3,073 to 8,856 s each on 4 vCPUs (AMD EPYC, Intel Xeon).", "r²SCAN relaxation, 128 runs (168 atoms): 133 to 904 s each on 16 vCPUs (AMD EPYC, Intel Xeon).", "HSE06 single point, 4 runs (168 atoms): 426 to 1,150 s each on 16 vCPUs (AMD EPYC, Intel Xeon)."]}